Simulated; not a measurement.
{"formula": "Sc2GaSi2", "space_group": "P4/mbm", "property": "electric field gradients and quadrupole couplings", "method": {"name": "r²SCAN", "program": "dft", "known_error": "In our tests on 74 crystals, 83 quadrupole couplings of various elements lay typically 10% from the measured ones, and within 25% four times in five, though small ones can be far off."}, "notes": ["The gradients are for atoms at rest. Vzz is the tensor's principal value of largest size. A coupling is the size of eQVzz/h, for the isotope's tabulated quadrupole moment Q (Stone, IAEA, INDC(NDS)-0833, 2021)."], "caution": "Some of these results are doubtful; see the notes after them.", "values": {"sites": {"Sc": {"Vzz_1e21_V_per_m2": 2.54, "asymmetry": 0.58, "isotope": "45Sc", "quadrupole_coupling_size_MHz": 13.5, "highest_NQR_line_MHz": 2.8}, "Ga": {"Vzz_1e21_V_per_m2": -2.6, "asymmetry": 0.0, "Vzz_axis": "along c", "isotope": "69Ga", "quadrupole_coupling_size_MHz": 10.7, "highest_NQR_line_MHz": 5.37}, "Si": {"Vzz_1e21_V_per_m2": -3.4, "asymmetry": 0.26}}}, "structure": {"cell": {"a": 6.593, "c": 3.982}, "sites": [["Sc", "4g", 0.177, 0.677, 0], ["Ga", "2b", 0, 0, 0.5], ["Si", "4h", 0.3756, 0.8756, 0.5]], "relaxed_in": "r²SCAN", "starting_structure": "a calculated one from the Alexandria database"}, "ground_state": {"method": "r²SCAN", "program": "dft", "energy_above_hull_meV_per_atom": 34, "magnetic_order": "none"}, "notes_on_the_results": {"notes": ["By Löwdin's projections, Ga's p orbital along the axis of Vzz holds 0.95 electrons, and the two across it 0.73 each on average. These counts move charge from anions to cations, so they compare only between sites with like neighbours, and to about 0.03 electron. In our tests such counts followed large changes of a gradient, but not always those of about 10%.", "At Sc and Si, a coarser mesh of k-points may change the gradient by up to a quarter, or by 0.04 × 10²¹ V/m² where it is small."]}, "run_times": {"this_property": ["r²SCAN single point with electric field gradients (10 atoms, 2,268 k-points): 10 s on 16 vCPUs (AMD EPYC).", "r²SCAN single point with electric field gradients (10 atoms, 1,078 k-points): 30 s on 4 vCPUs (Intel Xeon).", "r²SCAN single point (10 atoms, 504 k-points): 31 s on 4 vCPUs (Intel Xeon).", "Together these used 6.7 vCPU-minutes."]}}